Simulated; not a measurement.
{"formula": "Sb4S5Cl2", "space_group": "Pnma", "property": "electric field gradients and quadrupole couplings", "method": {"name": "r²SCAN+rVV10", "program": "dft", "known_error": "In our tests on 74 crystals, 83 quadrupole couplings of various elements lay typically 10% from the measured ones, and within 25% four times in five, though small ones can be far off."}, "notes": ["The gradients are for atoms at rest. Vzz is the tensor's principal value of largest size. A coupling is the size of eQVzz/h, for the isotope's tabulated quadrupole moment Q (Stone, IAEA, INDC(NDS)-0833, 2021). A site's number counts its element's sites in the structure's order.", "Spin–orbit coupling is left out, which can move the gradients at and beside Sb. In our tests it moved some heavy elements' by next to nothing, and Bi's in Bi₂Se₃ by over half.", "The remaining notes are on the crystal's structure and ground state.", "The gap in r²SCAN+rVV10 is typically 20 to 30% too narrow, by our tests."], "caution": "Some of these results are doubtful; see the notes after them.", "structure": {"cell": {"a": 10.712, "b": 9.508, "c": 11.179}, "sites": [["Sb", "4c", 0.0479, 0.25, 0.0559], ["Sb", "4c", 0.4513, 0.25, 0.0081], ["Sb", "8d", 0.2244, 0.0367, 0.6744], ["S", "4c", 0.1809, 0.25, 0.5365], ["S", "8d", 0.0111, 0.5559, 0.6537], ["S", "8d", 0.1788, 0.0504, 0.9889], ["Cl", "4c", 0.222, 0.25, 0.24], ["Cl", "4c", 0.4831, 0.25, 0.6652]], "relaxed_in": "r²SCAN+rVV10", "starting_structure": "a measured one from the Crystallography Open Database"}, "values": {"sites": {"Sb1": {"Vzz_1e21_V_per_m2": 32.7, "asymmetry": 0.82, "isotope": "121Sb", "quadrupole_coupling_size_MHz": 429, "highest_NQR_line_MHz": 117}, "Sb2": {"Vzz_1e21_V_per_m2": -24.3, "asymmetry": 0.36, "isotope": "121Sb", "quadrupole_coupling_size_MHz": 319, "highest_NQR_line_MHz": 93.3}, "Sb3": {"Vzz_1e21_V_per_m2": -27.6, "asymmetry": 0.74, "isotope": "121Sb", "quadrupole_coupling_size_MHz": 362, "highest_NQR_line_MHz": 100}, "S1": {"Vzz_1e21_V_per_m2": -8.79, "asymmetry": 0.49, "isotope": "33S", "quadrupole_coupling_size_MHz": 14.8, "highest_NQR_line_MHz": 7.67}, "S2": {"Vzz_1e21_V_per_m2": -15.5, "asymmetry": 0.45, "isotope": "33S", "quadrupole_coupling_size_MHz": 26.1, "highest_NQR_line_MHz": 13.5}, "S3": {"Vzz_1e21_V_per_m2": -14.2, "asymmetry": 0.64, "isotope": "33S", "quadrupole_coupling_size_MHz": 23.9, "highest_NQR_line_MHz": 12.7}, "Cl1": {"Vzz_1e21_V_per_m2": -8.81, "asymmetry": 0.33, "Vzz_axis": "at 86° to its shortest bond (to Sb)", "isotope": "35Cl", "quadrupole_coupling_size_MHz": 17.4, "highest_NQR_line_MHz": 8.86}, "Cl2": {"Vzz_1e21_V_per_m2": 13.6, "asymmetry": 0.23, "Vzz_axis": "towards a neighbouring Sb", "isotope": "35Cl", "quadrupole_coupling_size_MHz": 26.9, "highest_NQR_line_MHz": 13.6}}}, "ground_state": {"method": "r²SCAN+rVV10", "program": "dft", "energy_above_hull_meV_per_atom": 0, "magnetic_order": "none"}, "notes_on_the_results": {"notes": ["By Löwdin's projections, Cl1's p orbital along the axis of Vzz holds 1.92 electrons, and the two across it 1.76 each on average; Cl2's p orbital along the axis of Vzz holds 1.65 electrons, and the two across it 1.91 each on average. These counts move charge from anions to cations, so they compare only between sites with like neighbours, and to about 0.03 electron. In our tests such counts followed large changes of a gradient, but not always those of about 10%.", "Where the asymmetry is near 1, Vzz's sign and axis say little."]}, "run_times": {"this_property": ["r²SCAN+rVV10 single point with electric field gradients (44 atoms, 36 k-points): 28 s on 16 vCPUs (AMD EPYC).", "r²SCAN+rVV10 single point (44 atoms, 36 k-points): 41 s on 16 vCPUs (AMD EPYC).", "Together these used 18 vCPU-minutes."]}}